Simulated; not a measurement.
{"formula": "FeBr2", "space_group": "C2/m", "property": "altermagnetism and spin splitting", "method": {"name": "r²SCAN+U+rVV10 (U = 2.5 eV on Fe)", "program": "dft", "known_error": "Its classing of a given order agreed with a second analysis for all 137 antiferromagnets in our tests, so it is as sure as the calculated order and structure."}, "notes": ["These values belong to the calculated collinear order, which may well not be the real one, and another order would have others.", "The remaining notes are on the crystal's structure and ground state.", "In our tests on five chlorides and bromides, the gap in r²SCAN with a U was up to 1.5 eV too narrow.", "r²SCAN+U+rVV10 can choose the wrong magnetic order, or give one to a crystal that really has none.", "With a U, an order of the d orbitals can distort a crystal far more than it really does."], "structure": {"cell": {"a": 6.598, "b": 3.729, "c": 6.219, "beta": 90.11}, "sites": [["Fe", "2a", 0, 0, 0], ["Br", "4i", 0.3339, 0, 0.7597]], "relaxed_in": "r²SCAN+U+rVV10 (U = 2.5 eV on Fe)", "starting_structure": "a measured one from the Crystallography Open Database"}, "values": {"is_altermagnet": false, "largest_spin_moment_within_a_sphere_μB": 3.64}, "measured": ["Measured on FeBr2 (P-3m1): ordered moment 3.9 μB (for Fe).", "Measured on FeBr2 (CdI2 type, P-3m1): ordered moment 4.4 μB (for Fe, extrapolated to 0 K).", "Measured on FeBr2 (P-3m1): ordered moment 4.2 μB (for Fe, 4.2 K)."], "ground_state": {"method": "r²SCAN+U+rVV10", "program": "dft", "energy_above_hull_meV_per_atom": 0, "magnetic_order": "antiferromagnetic"}, "notes_on_the_results": {"notes": ["In the calculated order, spins are parallel out to 3.79 Å, and opposed in all of the Fe–Fe pairs at 6.22 Å and in none at 6.49 Å. The real crystal's pattern can be another.", "It isn't an altermagnet, since a translation takes one spin's atoms to the other's, which makes the two spins' bands the same at every k-point. None of the orders that were searched is one.", "The remaining notes are on the crystal's structure and ground state.", "The crystal's relaxation began in space group P-3m1 with 3 atoms in the primitive cell, and didn't keep that symmetry."]}}